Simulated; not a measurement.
{"formula": "NbSi2", "space_group": "P6_222", "property": "surface energy and work function", "of": {"face": "(1 0 -1 0)", "terminations": ["Nb, with 2 Si at 0.66 Å beneath it as cut", "2 Si, with Si at 0.66 Å beneath it as cut"]}, "method": {"name": "r²SCAN on a slab", "program": "dft", "known_error": "In our r²SCAN tests, work functions were 0.2 eV too low on average and up to 0.7 (37 faces of 16 crystals), and five elements' mean surface energies within 21% of measurement; compounds' are untested."}, "notes": ["The surface stress is rough: in our test on one face of a metal, it went from 0.8 to 1.9 N/m with the mesh and the thickness.", "The cut breaks 28.5 Nb–Si (2.61 to 2.84 Å), 22.2 Si–Si (2.56 to 2.84 Å) and 6.3 Nb–Nb (3.25 Å) bonds per nm², for the two new faces together.", "The slab's two sides differ, so its energy and stress are their means, and any pair of numbers is in the order of the terminations.", "The slab is bare and stoichiometric. A learned potential (PET-OMat) chose its cut and starting positions, from which r²SCAN relaxed it, with its middle held. A reconstruction may have been missed, and no other thickness was tried."], "structure": {"cell": {"a": 4.796, "c": 6.579}, "sites": [["Nb", "3c", 0.5, 0, 0], ["Si", "6i", 0.1584, 0.3168, 0]], "relaxed_in": "r²SCAN", "starting_structure": "a measured one from the Crystallography Open Database", "slab": {"atoms": 27, "thickness_A": 12.5, "surface_cell": {"a": 4.8, "b": 6.58, "gamma": 90.0}}}, "values": {"mean_surface_energy_J_per_m2": 2.3, "work_function_eV": [3.52, 4.41], "mean_tensile_surface_stress_averaged_over_directions_N_per_m": 0.5, "outer_atoms_move_out_from_slab_middle_A": [{"Nb": -0.24}, {"Si": -0.3}]}, "measured": ["Measured on NbSi2 (P6222): work function 4.2 eV.", "Measured on NbSi2 (P6222): work function 4.18 eV (298 K).", "Measured on NbSi2 (P6222): work function 4.34 eV.", "Measured on NbSi2 (P6222): work function 4.19 eV (298 K)."], "ground_state": {"method": "r²SCAN", "program": "dft", "energy_above_hull_meV_per_atom": 0, "magnetic_order": "none"}, "notes_on_the_results": {"notes": ["Another cut of this face gives 2.27 J/m²."]}, "run_times": {"this_property": ["The learned potential PET-OMat, first guess at the structure, which DFT may not use (9 atoms): 15 s on 4 vCPUs (Intel Xeon).", "The learned potential PET-OMat, screening and relaxations of candidate slabs, 4 runs (at most 112 atoms): from 29 s (1 face) to 3.2 min (14 faces) on 16 vCPUs (AMD EPYC), summing to 5.0 min.", "r²SCAN relaxation in a fixed cell, 5 runs (cell with vacuum): from 80 s (18 atoms, 64 k-points, 7 steps) to 9.0 min (54 atoms, 24 k-points, 5 steps) on 16 vCPUs, summing to 18 min.", "r²SCAN single point, 6 runs: from 23 s (18 atoms, 144 k-points, cell with vacuum) to 1.9 min (54 atoms, 60 k-points, cell with vacuum) on 16 vCPUs, summing to 6.4 min.", "r²SCAN single point, 3 runs (9 atoms): from 26 s (1,440 k-points) to 2.6 min (1,596 k-points) on 4 vCPUs, summing to 4.2 min.", "Together these used 8.3 vCPU-hours.", "These runs were for 5 cuts of its faces together."]}}